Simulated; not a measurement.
{"series": "A molecule breaks one of a surface atom's bonds (the proton's relay: none; the surface: Ge(111), with one H on each top Ge atom; the site: 1; the bond: to *Ge (a back bond); the atom's end groups: H(OH)₂; the atom's bonds to the solid: 1; the added atom: Ge)", "what_changes": "the etchant", "about": "These values are gathered from the members' own records, and the series may have further members that aren't given here. A pair of members is compared in the methods that have both. The methods disagree on it if two put it in opposite orders, each by more than any stated margin, and it's otherwise too close to tell if one is within that margin. Signs are counted likewise. A percentage is null where the mean size is within the margin. Agreement between methods doesn't show that they're right.", "quantities": [{"quantity": "the barrier from the lowest earlier minimum on the surface to the saddle, in eV", "methods_and_checks": ["Plane-wave PAW DFT on slabs in VASP 6.6.1, with no zero-point terms. A learned potential proposed the structures, r²SCAN+rVV10 converged them, and any other method is a single point on those. Where 17 saddles from the same search were set against experiments, mostly for small molecules on silicon and metals, r²SCAN+rVV10's energy from the gas was off by 0.38 eV on average (70% of their mean size), and too low in 16. Against seven measured activation energies of eliminations from silanes, halodisilanes and germanes in the gas, r²SCAN+rVV10 with zero-point terms was off by 0.18 eV on average (8%), and missed our mark on the changes between like reactions (0.28 eV off, or about 100% of their mean size). On those molecules ωB97M-V (7%) and CCSD(T) (5%) met our marks. The highest step of one atom's removal didn't predict the measured activation energies of eight whole etches of Si and SiO₂, and missed our mark. Three of those, all by halogens or their atoms, had a stage for which no path to a stable product was found, and the other five were off by 0.8 eV on average (about 80%). These checks, and any counts of repeated searches, are from calculations in our DFT code, another code. The quickest 26 of 28 steps that were searched afresh in both codes had the same sort of outcome, though in one a search found only a part of the path. Their r²SCAN+rVV10 barriers and other energies differed by a mean 0.018 eV (under 2%), and by at most 0.05 eV but for two reaction energies (0.13 and 0.28 eV), whose searches probably found different products. The other 2 weren't compared. RPBE has no dispersion term, so can put a state that dispersion binds, as it does a large adsorbed molecule, far too high. The methods' agreement is therefore also counted without it. A value “on a cluster” is a hybrid's on the slab, corrected to the named method on a cluster that is cut from it, and so isn't independent of that hybrid's."], "members": [{"member": "HCl", "r²SCAN+rVV10": 1.44, "HSE06-D3(BJ)": 1.56, "rev-vdW-DF2": 1.38, "RPBE": 1.62, "ωB97M-V on a cluster": 1.68}, {"member": "HF", "r²SCAN+rVV10": 1.85, "HSE06-D3(BJ)": 2.03, "rev-vdW-DF2": 1.77, "RPBE": 1.84, "ωB97M-V on a cluster": 2.07}, {"member": "H₂O", "r²SCAN+rVV10": 1.63, "HSE06-D3(BJ)": 1.68, "rev-vdW-DF2": 1.54, "RPBE": 1.54, "ωB97M-V on a cluster": 1.73}], "agreement": {"margin": 0.03, "all methods but RPBE and ωB97M-V on a cluster": {"on_each_member's_sign": {"agree": 3, "disagree": 0}, "on_each_pair's_order": {"agree": 3, "disagree": 0}}, "all methods": {"on_each_member's_sign": {"agree": 3, "disagree": 0}, "on_each_pair's_order": {"agree": 2, "disagree": 1}}, "HSE06-D3(BJ) against r²SCAN+rVV10": {"on_each_member's_sign": {"agree": 3, "disagree": 0}, "on_each_pair's_order": {"agree": 3, "disagree": 0}, "mean_difference": 0.117, "mean_absolute_difference_as_percent_of_the_mean_size": 7.1, "mean_absolute_difference_in_changes_between_members_as_percent_of_their_mean_size": 31.7}, "rev-vdW-DF2 against r²SCAN+rVV10": {"on_each_member's_sign": {"agree": 3, "disagree": 0}, "on_each_pair's_order": {"agree": 3, "disagree": 0}, "mean_difference": -0.0767, "mean_absolute_difference_as_percent_of_the_mean_size": 4.7, "mean_absolute_difference_in_changes_between_members_as_percent_of_their_mean_size": 7.3}, "RPBE against r²SCAN+rVV10": {"on_each_member's_sign": {"agree": 3, "disagree": 0}, "on_each_pair's_order": {"agree": 2, "disagree": 1}, "mean_difference": 0.0267, "mean_absolute_difference_as_percent_of_the_mean_size": 5.7, "mean_absolute_difference_in_changes_between_members_as_percent_of_their_mean_size": 65.9}, "ωB97M-V on a cluster against r²SCAN+rVV10": {"on_each_member's_sign": {"agree": 3, "disagree": 0}, "on_each_pair's_order": {"agree": 3, "disagree": 0}, "mean_difference": 0.187, "mean_absolute_difference_as_percent_of_the_mean_size": 11.4, "mean_absolute_difference_in_changes_between_members_as_percent_of_their_mean_size": 34.1}}}, {"quantity": "the largest rise on the whole way from the reactants to the products, any desorption included, in eV", "methods_and_checks": ["Plane-wave PAW DFT on slabs in VASP 6.6.1, with no zero-point terms. A learned potential proposed the structures, r²SCAN+rVV10 converged them, and any other method is a single point on those. Where 17 saddles from the same search were set against experiments, mostly for small molecules on silicon and metals, r²SCAN+rVV10's energy from the gas was off by 0.38 eV on average (70% of their mean size), and too low in 16. Against seven measured activation energies of eliminations from silanes, halodisilanes and germanes in the gas, r²SCAN+rVV10 with zero-point terms was off by 0.18 eV on average (8%), and missed our mark on the changes between like reactions (0.28 eV off, or about 100% of their mean size). On those molecules ωB97M-V (7%) and CCSD(T) (5%) met our marks. The highest step of one atom's removal didn't predict the measured activation energies of eight whole etches of Si and SiO₂, and missed our mark. Three of those, all by halogens or their atoms, had a stage for which no path to a stable product was found, and the other five were off by 0.8 eV on average (about 80%). These checks, and any counts of repeated searches, are from calculations in our DFT code, another code. The quickest 26 of 28 steps that were searched afresh in both codes had the same sort of outcome, though in one a search found only a part of the path. Their r²SCAN+rVV10 barriers and other energies differed by a mean 0.018 eV (under 2%), and by at most 0.05 eV but for two reaction energies (0.13 and 0.28 eV), whose searches probably found different products. The other 2 weren't compared. RPBE has no dispersion term, so can put a state that dispersion binds, as it does a large adsorbed molecule, far too high. The methods' agreement is therefore also counted without it. A value “on a cluster” is a hybrid's on the slab, corrected to the named method on a cluster that is cut from it, and so isn't independent of that hybrid's."], "members": [{"member": "HCl", "r²SCAN+rVV10": 1.44, "HSE06-D3(BJ)": 1.56, "rev-vdW-DF2": 1.38, "RPBE": 1.62, "ωB97M-V on a cluster": 1.68}, {"member": "HF", "r²SCAN+rVV10": 1.85, "HSE06-D3(BJ)": 2.03, "rev-vdW-DF2": 1.77, "RPBE": 1.84, "ωB97M-V on a cluster": 2.07}, {"member": "H₂O", "r²SCAN+rVV10": 1.63, "HSE06-D3(BJ)": 1.68, "rev-vdW-DF2": 1.54, "RPBE": 1.54, "ωB97M-V on a cluster": 1.73}], "agreement": {"margin": 0.03, "all methods but RPBE and ωB97M-V on a cluster": {"on_each_member's_sign": {"agree": 3, "disagree": 0}, "on_each_pair's_order": {"agree": 3, "disagree": 0}}, "all methods": {"on_each_member's_sign": {"agree": 3, "disagree": 0}, "on_each_pair's_order": {"agree": 2, "disagree": 1}}, "HSE06-D3(BJ) against r²SCAN+rVV10": {"on_each_member's_sign": {"agree": 3, "disagree": 0}, "on_each_pair's_order": {"agree": 3, "disagree": 0}, "mean_difference": 0.117, "mean_absolute_difference_as_percent_of_the_mean_size": 7.1, "mean_absolute_difference_in_changes_between_members_as_percent_of_their_mean_size": 31.7}, "rev-vdW-DF2 against r²SCAN+rVV10": {"on_each_member's_sign": {"agree": 3, "disagree": 0}, "on_each_pair's_order": {"agree": 3, "disagree": 0}, "mean_difference": -0.0767, "mean_absolute_difference_as_percent_of_the_mean_size": 4.7, "mean_absolute_difference_in_changes_between_members_as_percent_of_their_mean_size": 7.3}, "RPBE against r²SCAN+rVV10": {"on_each_member's_sign": {"agree": 3, "disagree": 0}, "on_each_pair's_order": {"agree": 2, "disagree": 1}, "mean_difference": 0.0267, "mean_absolute_difference_as_percent_of_the_mean_size": 5.7, "mean_absolute_difference_in_changes_between_members_as_percent_of_their_mean_size": 65.9}, "ωB97M-V on a cluster against r²SCAN+rVV10": {"on_each_member's_sign": {"agree": 3, "disagree": 0}, "on_each_pair's_order": {"agree": 3, "disagree": 0}, "mean_difference": 0.187, "mean_absolute_difference_as_percent_of_the_mean_size": 11.4, "mean_absolute_difference_in_changes_between_members_as_percent_of_their_mean_size": 34.1}}}, {"quantity": "the saddle's energy from the gas, in eV", "methods_and_checks": ["Plane-wave PAW DFT on slabs in VASP 6.6.1, with no zero-point terms. A learned potential proposed the structures, r²SCAN+rVV10 converged them, and any other method is a single point on those. Where 17 saddles from the same search were set against experiments, mostly for small molecules on silicon and metals, r²SCAN+rVV10's energy from the gas was off by 0.38 eV on average (70% of their mean size), and too low in 16. Against seven measured activation energies of eliminations from silanes, halodisilanes and germanes in the gas, r²SCAN+rVV10 with zero-point terms was off by 0.18 eV on average (8%), and missed our mark on the changes between like reactions (0.28 eV off, or about 100% of their mean size). On those molecules ωB97M-V (7%) and CCSD(T) (5%) met our marks. The highest step of one atom's removal didn't predict the measured activation energies of eight whole etches of Si and SiO₂, and missed our mark. Three of those, all by halogens or their atoms, had a stage for which no path to a stable product was found, and the other five were off by 0.8 eV on average (about 80%). These checks, and any counts of repeated searches, are from calculations in our DFT code, another code. The quickest 26 of 28 steps that were searched afresh in both codes had the same sort of outcome, though in one a search found only a part of the path. Their r²SCAN+rVV10 barriers and other energies differed by a mean 0.018 eV (under 2%), and by at most 0.05 eV but for two reaction energies (0.13 and 0.28 eV), whose searches probably found different products. The other 2 weren't compared. RPBE has no dispersion term, so can put a state that dispersion binds, as it does a large adsorbed molecule, far too high. The methods' agreement is therefore also counted without it. A value “on a cluster” is a hybrid's on the slab, corrected to the named method on a cluster that is cut from it, and so isn't independent of that hybrid's."], "members": [{"member": "HCl", "r²SCAN+rVV10": 1.03, "HSE06-D3(BJ)": 1.16, "rev-vdW-DF2": 1.0, "RPBE": 1.54, "ωB97M-V on a cluster": 1.36}, {"member": "HF", "r²SCAN+rVV10": 1.27, "HSE06-D3(BJ)": 1.53, "rev-vdW-DF2": 1.26, "RPBE": 1.59, "ωB97M-V on a cluster": 1.61}, {"member": "H₂O", "r²SCAN+rVV10": 1.16, "HSE06-D3(BJ)": 1.26, "rev-vdW-DF2": 1.12, "RPBE": 1.39, "ωB97M-V on a cluster": 1.34}], "agreement": {"margin": 0.03, "all methods but RPBE and ωB97M-V on a cluster": {"on_each_member's_sign": {"agree": 3, "disagree": 0}, "on_each_pair's_order": {"agree": 3, "disagree": 0}}, "all methods": {"on_each_member's_sign": {"agree": 3, "disagree": 0}, "on_each_pair's_order": {"agree": 2, "disagree": 1}}, "HSE06-D3(BJ) against r²SCAN+rVV10": {"on_each_member's_sign": {"agree": 3, "disagree": 0}, "on_each_pair's_order": {"agree": 3, "disagree": 0}, "mean_difference": 0.163, "mean_absolute_difference_as_percent_of_the_mean_size": 14.2, "mean_absolute_difference_in_changes_between_members_as_percent_of_their_mean_size": 66.7}, "rev-vdW-DF2 against r²SCAN+rVV10": {"on_each_member's_sign": {"agree": 3, "disagree": 0}, "on_each_pair's_order": {"agree": 3, "disagree": 0}, "mean_difference": -0.0267, "mean_absolute_difference_as_percent_of_the_mean_size": 2.3, "mean_absolute_difference_in_changes_between_members_as_percent_of_their_mean_size": 12.5}, "RPBE against r²SCAN+rVV10": {"on_each_member's_sign": {"agree": 3, "disagree": 0}, "on_each_pair's_order": {"agree": 2, "disagree": 1}, "mean_difference": 0.353, "mean_absolute_difference_as_percent_of_the_mean_size": 30.6, "mean_absolute_difference_in_changes_between_members_as_percent_of_their_mean_size": 116.7}, "ωB97M-V on a cluster against r²SCAN+rVV10": {"on_each_member's_sign": {"agree": 3, "disagree": 0}, "on_each_pair's_order": {"agree": 2, "disagree": 0, "too_close_to_tell": 1}, "mean_difference": 0.283, "mean_absolute_difference_as_percent_of_the_mean_size": 24.6, "mean_absolute_difference_in_changes_between_members_as_percent_of_their_mean_size": 66.7}}}, {"quantity": "the adsorption energy, in eV", "methods_and_checks": ["Plane-wave PAW DFT on slabs in VASP 6.6.1, with no zero-point terms. A learned potential proposed the structures, r²SCAN+rVV10 converged them, and any other method is a single point on those. Where 17 saddles from the same search were set against experiments, mostly for small molecules on silicon and metals, r²SCAN+rVV10's energy from the gas was off by 0.38 eV on average (70% of their mean size), and too low in 16. Against seven measured activation energies of eliminations from silanes, halodisilanes and germanes in the gas, r²SCAN+rVV10 with zero-point terms was off by 0.18 eV on average (8%), and missed our mark on the changes between like reactions (0.28 eV off, or about 100% of their mean size). On those molecules ωB97M-V (7%) and CCSD(T) (5%) met our marks. The highest step of one atom's removal didn't predict the measured activation energies of eight whole etches of Si and SiO₂, and missed our mark. Three of those, all by halogens or their atoms, had a stage for which no path to a stable product was found, and the other five were off by 0.8 eV on average (about 80%). These checks, and any counts of repeated searches, are from calculations in our DFT code, another code. The quickest 26 of 28 steps that were searched afresh in both codes had the same sort of outcome, though in one a search found only a part of the path. Their r²SCAN+rVV10 barriers and other energies differed by a mean 0.018 eV (under 2%), and by at most 0.05 eV but for two reaction energies (0.13 and 0.28 eV), whose searches probably found different products. The other 2 weren't compared. RPBE has no dispersion term, so can put a state that dispersion binds, as it does a large adsorbed molecule, far too high. The methods' agreement is therefore also counted without it. A value “on a cluster” is a hybrid's on the slab, corrected to the named method on a cluster that is cut from it, and so isn't independent of that hybrid's."], "members": [{"member": "HCl", "r²SCAN+rVV10": -0.4, "HSE06-D3(BJ)": -0.4, "rev-vdW-DF2": -0.37, "RPBE": -0.08, "ωB97M-V on a cluster": -0.32}, {"member": "HF", "r²SCAN+rVV10": -0.58, "HSE06-D3(BJ)": -0.5, "rev-vdW-DF2": -0.51, "RPBE": -0.25, "ωB97M-V on a cluster": -0.46}, {"member": "H₂O", "r²SCAN+rVV10": -0.47, "HSE06-D3(BJ)": -0.42, "rev-vdW-DF2": -0.42, "RPBE": -0.15, "ωB97M-V on a cluster": -0.39}], "agreement": {"margin": 0.03, "all methods but RPBE and ωB97M-V on a cluster": {"on_each_member's_sign": {"agree": 3, "disagree": 0}, "on_each_pair's_order": {"agree": 2, "disagree": 0, "too_close_to_tell": 1}}, "all methods": {"on_each_member's_sign": {"agree": 3, "disagree": 0}, "on_each_pair's_order": {"agree": 2, "disagree": 0, "too_close_to_tell": 1}}, "HSE06-D3(BJ) against r²SCAN+rVV10": {"on_each_member's_sign": {"agree": 3, "disagree": 0}, "on_each_pair's_order": {"agree": 2, "disagree": 0, "too_close_to_tell": 1}, "mean_difference": 0.0433, "mean_absolute_difference_as_percent_of_the_mean_size": 9.0, "mean_absolute_difference_in_changes_between_members_as_percent_of_their_mean_size": 44.4}, "rev-vdW-DF2 against r²SCAN+rVV10": {"on_each_member's_sign": {"agree": 3, "disagree": 0}, "on_each_pair's_order": {"agree": 3, "disagree": 0}, "mean_difference": 0.05, "mean_absolute_difference_as_percent_of_the_mean_size": 10.3, "mean_absolute_difference_in_changes_between_members_as_percent_of_their_mean_size": 22.2}, "RPBE against r²SCAN+rVV10": {"on_each_member's_sign": {"agree": 3, "disagree": 0}, "on_each_pair's_order": {"agree": 3, "disagree": 0}, "mean_difference": 0.323, "mean_absolute_difference_as_percent_of_the_mean_size": 66.9, "mean_absolute_difference_in_changes_between_members_as_percent_of_their_mean_size": 5.6}, "ωB97M-V on a cluster against r²SCAN+rVV10": {"on_each_member's_sign": {"agree": 3, "disagree": 0}, "on_each_pair's_order": {"agree": 3, "disagree": 0}, "mean_difference": 0.0933, "mean_absolute_difference_as_percent_of_the_mean_size": 19.3, "mean_absolute_difference_in_changes_between_members_as_percent_of_their_mean_size": 22.2}}}, {"quantity": "the reaction energy, in eV", "methods_and_checks": ["Plane-wave PAW DFT on slabs in VASP 6.6.1, with no zero-point terms. A learned potential proposed the structures, r²SCAN+rVV10 converged them, and any other method is a single point on those. Where 17 saddles from the same search were set against experiments, mostly for small molecules on silicon and metals, r²SCAN+rVV10's energy from the gas was off by 0.38 eV on average (70% of their mean size), and too low in 16. Against seven measured activation energies of eliminations from silanes, halodisilanes and germanes in the gas, r²SCAN+rVV10 with zero-point terms was off by 0.18 eV on average (8%), and missed our mark on the changes between like reactions (0.28 eV off, or about 100% of their mean size). On those molecules ωB97M-V (7%) and CCSD(T) (5%) met our marks. The highest step of one atom's removal didn't predict the measured activation energies of eight whole etches of Si and SiO₂, and missed our mark. Three of those, all by halogens or their atoms, had a stage for which no path to a stable product was found, and the other five were off by 0.8 eV on average (about 80%). These checks, and any counts of repeated searches, are from calculations in our DFT code, another code. The quickest 26 of 28 steps that were searched afresh in both codes had the same sort of outcome, though in one a search found only a part of the path. Their r²SCAN+rVV10 barriers and other energies differed by a mean 0.018 eV (under 2%), and by at most 0.05 eV but for two reaction energies (0.13 and 0.28 eV), whose searches probably found different products. The other 2 weren't compared. RPBE has no dispersion term, so can put a state that dispersion binds, as it does a large adsorbed molecule, far too high. The methods' agreement is therefore also counted without it. A value “on a cluster” is a hybrid's on the slab, corrected to the named method on a cluster that is cut from it, and so isn't independent of that hybrid's."], "members": [{"member": "HCl", "r²SCAN+rVV10": -0.16, "HSE06-D3(BJ)": -0.01, "rev-vdW-DF2": -0.08, "RPBE": -0.44, "ωB97M-V on a cluster": -0.09}, {"member": "HF", "r²SCAN+rVV10": -0.09, "HSE06-D3(BJ)": 0.12, "rev-vdW-DF2": -0.01, "RPBE": -0.39, "ωB97M-V on a cluster": -0.04}, {"member": "H₂O", "r²SCAN+rVV10": 0.27, "HSE06-D3(BJ)": 0.46, "rev-vdW-DF2": 0.34, "RPBE": 0.0, "ωB97M-V on a cluster": 0.32}], "agreement": {"margin": 0.03, "all methods but RPBE and ωB97M-V on a cluster": {"on_each_member's_sign": {"agree": 1, "disagree": 1, "too_close_to_tell": 1}, "on_each_pair's_order": {"agree": 3, "disagree": 0}}, "all methods": {"on_each_member's_sign": {"agree": 0, "disagree": 1, "too_close_to_tell": 2}, "on_each_pair's_order": {"agree": 3, "disagree": 0}}, "HSE06-D3(BJ) against r²SCAN+rVV10": {"on_each_member's_sign": {"agree": 1, "disagree": 1, "too_close_to_tell": 1}, "on_each_pair's_order": {"agree": 3, "disagree": 0}, "mean_difference": 0.183, "mean_absolute_difference_as_percent_of_the_mean_size": 105.8, "mean_absolute_difference_in_changes_between_members_as_percent_of_their_mean_size": 14.0}, "rev-vdW-DF2 against r²SCAN+rVV10": {"on_each_member's_sign": {"agree": 2, "disagree": 0, "too_close_to_tell": 1}, "on_each_pair's_order": {"agree": 3, "disagree": 0}, "mean_difference": 0.0767, "mean_absolute_difference_as_percent_of_the_mean_size": 44.2, "mean_absolute_difference_in_changes_between_members_as_percent_of_their_mean_size": 2.3}, "RPBE against r²SCAN+rVV10": {"on_each_member's_sign": {"agree": 2, "disagree": 0, "too_close_to_tell": 1}, "on_each_pair's_order": {"agree": 3, "disagree": 0}, "mean_difference": -0.283, "mean_absolute_difference_as_percent_of_the_mean_size": 163.5, "mean_absolute_difference_in_changes_between_members_as_percent_of_their_mean_size": 7.0}, "ωB97M-V on a cluster against r²SCAN+rVV10": {"on_each_member's_sign": {"agree": 3, "disagree": 0}, "on_each_pair's_order": {"agree": 3, "disagree": 0}, "mean_difference": 0.0567, "mean_absolute_difference_as_percent_of_the_mean_size": 32.7, "mean_absolute_difference_in_changes_between_members_as_percent_of_their_mean_size": 4.7}}}]}